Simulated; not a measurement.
{"formula": "La3Au5Zn6", "space_group": "Immm", "property": "relaxed structure and formation energy", "method": {"name": "r²SCAN", "program": "our DFT code", "known_error": "On alloys and other crystals with few anions or none in our tests, it missed measured formation enthalpies by 0.05 eV per atom and volumes by 1.5% on average. Its competing phases and elements may have used any of our builds. Put on one zero, their energies agreed within 0.13 meV per atom in nine of ten, but about one magnetic run in fifty ended in another state."}, "notes": ["A learned potential took the relaxation's first steps, and DFT finished it. No distortion of lower symmetry was looked for, except any that an order of spins or orbitals brings, so the crystal may be unstable against one.", "The values with spin–orbit coupling rest on a further run, with no atom moved. All the others leave it out. In our tests on six compounds, our DFT code and VASP differed by 0.01 eV per atom on average in the coupling's effect on the formation energy.", "The hull is built from a list of measured and predicted phases of these elements, in the same method. Most of those were relaxed by a learned potential and then loosely by DFT, which in a few left the potential's cell as it was.", "In our tests the cohesive energies of 22 transition metals missed by 0.4 eV per atom on average, and a compound carries its elements' errors in proportion.", "The states at the Fermi level are averaged over about 0.1 eV.", "A label such as La1 counts that element's sites, in the structure's order.", "The formation energy is relative to double hcp La, fcc Au and hcp Zn."], "values": {"formation_energy_eV_per_atom": -0.623, "energy_above_hull_meV_per_atom": 0, "cohesive_energy_eV_per_atom": 3.32, "band_gap_eV": 0.0, "states_at_fermi_level_per_eV_per_atom": 0.46, "unenhanced_sommerfeld_coefficient_mJ_per_K2_per_mol_of_atoms": 1.09, "density_g_per_cm3": 10.56, "volume_Å3_per_atom": 20.15, "magnetic_order": "none", "formation_energy_with_spin_orbit_eV_per_atom": -0.643, "band_gap_with_spin_orbit_eV": 0.0, "states_at_fermi_level_with_spin_orbit_per_eV_per_atom": 0.46, "dimensions_of_bonding": 3, "is_polar": false, "nearest_neighbours_Å": {"Au–Zn": 2.62, "La–Zn": 3.14}, "neighbours": {"La1": "4 Zn at 3.29 Å, 8 Au at 3.37 Å and 2 La at 3.89 Å [4 more Zn at 3.78 Å]", "La2": "8 Zn (4 at 3.14, 2 at 3.25 and 2 at 3.49 Å), 8 Au (4 at 3.21, 2 at 3.39 and 2 at 3.55 Å) and 1 La at 3.89 Å", "Au1": "8 Zn (4 at 2.66 and 4 at 2.81 Å) and 4 La at 3.55 Å", "Au2": "4 Zn (2 at 2.62, 1 at 2.64 and 1 at 2.86 Å), 1 Au at 2.86 Å and 5 La (2 at 3.21, 2 at 3.37 and 1 at 3.39 Å)", "Zn1": "4 Au (2 at 2.64 and 2 at 2.81 Å), 4 Zn at 2.86 Å and 2 La at 3.25 Å", "Zn2": "4 Au (2 at 2.62, 1 at 2.66 and 1 at 2.86 Å), 2 Zn at 2.86 Å and 4 La (2 at 3.14, 1 at 3.29 and 1 at 3.49 Å)"}, "lowest_mixture_of_other_formulas": [{"formula": "LaAu2Zn2", "space_group": "I4/mmm", "share_of_atoms": 0.672, "formation_energy_eV_per_atom": -0.622, "structure_is_from": "OQMD"}, {"formula": "La3Au4Zn2", "space_group": "C2/m", "share_of_atoms": 0.199, "formation_energy_eV_per_atom": -0.798, "structure_is_from": "OQMD"}, {"formula": "La2Zn17", "space_group": "R-3m", "share_of_atoms": 0.129, "formation_energy_eV_per_atom": -0.298, "structure_is_from": "the Materials Project"}], "energy_above_that_mixture_meV_per_atom": -7}, "structure": {"cell": {"a": 4.463, "b": 9.501, "c": 13.306}, "sites": [["La", "2a", 0, 0, 0], ["La", "4i", 0, 0, 0.2922], ["Au", "2d", 0.5, 0, 0.5], ["Au", "8l", 0, 0.3497, 0.3437], ["Zn", "4h", 0, 0.1792, 0.5], ["Zn", "8l", 0, 0.2916, 0.1331]], "relaxed_in": "r²SCAN", "before_relaxation": {"source": "a guess, made by putting other elements into another crystal's structure, and relaxing or resizing it with learned potentials", "space_group": "Immm", "cell": {"a": 4.471, "b": 9.55, "c": 13.15}, "sites": [["La", "2a", 0, 0, 0], ["La", "4i", 0, 0, 0.2971], ["Au", "2d", 0.5, 0, 0.5], ["Au", "8l", 0, 0.3503, 0.3379], ["Zn", "4h", 0, 0.188, 0.5], ["Zn", "8l", 0, 0.2872, 0.1294]]}}, "notes_on_the_results": {"notes": ["Another structure of this formula, one from Alexandria in space group Pmmn, lies 6 meV per atom above the crystal.", "The relaxed crystal is itself among the listed phases, one built by analogy with a form of Th₃Au₅Zn₆.", "No lower state came from starting with parallel or opposed spins."]}, "run_times": {"relaxation_and_ground_state": ["The learned potential PET-MAD, first guess at the structure, which DFT may not use (14 atoms): 14 s on 4 vCPUs (AMD EPYC).", "Our DFT code, r²SCAN single point, 3 runs (14 atoms): from 16 s (144 k-points, light settings) to 23 s (45 k-points, spin-polarised) on 4 vCPUs (AMD EPYC), summing to 56 s.", "Our DFT code, r²SCAN single point, 9 runs: from 9 s (14 atoms, 135 k-points, spin-polarised, light settings) to 32 s (28 atoms, 72 k-points, spin-polarised, light settings) on 16 vCPUs (AMD EPYC), summing to 2.8 min.", "Our DFT code, r²SCAN relaxation (14 atoms, 135 k-points, 5 steps): 11 s on 16 vCPUs (AMD EPYC).", "Our DFT code, r²SCAN single point with band energies (14 atoms, 160 k-points, bands at 135 k-points): 24 s on 16 vCPUs (AMD EPYC).", "Our DFT code, r²SCAN single point with density of states (14 atoms, 81 k-points, 648-point k-mesh for the density of states): 15 s on 16 vCPUs (AMD EPYC).", "Our DFT code, r²SCAN+SOC single point with density of states (14 atoms, 81 k-points, 648-point k-mesh for the density of states): 43 s on 16 vCPUs (AMD EPYC).", "Together these used 74 vCPU-minutes."]}}